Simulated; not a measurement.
{"formula": "KB3O5", "space_group": "P2_1/c", "property": "relaxed structure and ground state", "method": {"name": "RPBE", "program": "dft", "in_general": "The crystal is relaxed with density functional theory in a plane-wave PAW code, using RPBE, a GGA functional, with spin. DFT starts from a learned potential's guess (PET-MAD or PET-OMat) where that lies near the starting structure, and from the starting structure too where the guess goes far. A few collinear magnetic orders are tried wherever a moment survives, and the relaxation keeps the starting symmetry unless such an order lowers it. All this is at 0 K, for perfectly ordered crystals, without zero-point energy, spin–orbit coupling, a Hubbard U or long-range dispersion forces."}, "structure": {"cell": {"a": 9.846, "b": 6.798, "c": 21.602, "beta": 93.74}, "sites": [["K", "4e", 0.0796, 0.0018, 0.2559], ["K", "4e", 0.2312, 0.7096, 0.5394], ["K", "4e", 0.414, 0.6774, 0.3868], ["B", "4e", 0.0209, 0.2067, 0.1118], ["B", "4e", 0.1038, 0.1343, 0.8977], ["B", "4e", 0.1373, 0.0127, 0.4183], ["B", "4e", 0.2036, 0.0809, 0.665], ["B", "4e", 0.2499, 0.2455, 0.568], ["B", "4e", 0.3172, 0.2495, 0.9592], ["B", "4e", 0.3606, 0.6835, 0.2141], ["B", "4e", 0.4215, -0.0062, 0.2788], ["B", "4e", 0.4762, 0.1986, 0.3703], ["O", "4e", 0.0197, -0.0051, 0.8692], ["O", "4e", 0.0608, 0.1669, 0.3893], ["O", "4e", 0.0866, 0.1937, 0.6684], ["O", "4e", 0.0994, 0.6809, 0.9131], ["O", "4e", 0.1194, 0.1839, 0.0626], ["O", "4e", 0.2296, 0.93, 0.7057], ["O", "4e", 0.2241, 0.0931, 0.9306], ["O", "4e", 0.2553, 0.0512, 0.4539], ["O", "4e", 0.2938, 0.1259, 0.6187], ["O", "4e", 0.3324, 0.8514, 0.2556], ["O", "4e", 0.346, 0.2078, 0.0265], ["O", "4e", 0.3847, 0.0748, 0.3358], ["O", "4e", 0.4041, 0.7435, 0.6535], ["O", "4e", 0.448, 0.236, 0.9284], ["O", "4e", 0.4636, 0.5537, 0.2475]], "relaxed_in": "RPBE", "starting_structure": "one from the Crystallography Open Database (Filatov et al., 2004), in which we moved two misplaced O atoms to complete its borate groups", "before_relaxation": {"space_group": "P2_1/c", "cell": {"a": 9.319, "b": 6.648, "c": 21.094, "beta": 94.38}, "sites": [["K", "4e", 0.0681, 0.0364, 0.2601], ["K", "4e", 0.2305, 0.6987, 0.5378], ["K", "4e", 0.4034, 0.6857, 0.3836], ["B", "4e", 0.0176, 0.2026, 0.112], ["B", "4e", 0.106, 0.1423, 0.9003], ["B", "4e", 0.1471, 0.0038, 0.4208], ["B", "4e", 0.2006, 0.0729, 0.6672], ["B", "4e", 0.255, 0.2394, 0.5708], ["B", "4e", 0.3315, 0.2496, 0.9634], ["B", "4e", 0.3526, 0.7031, 0.2159], ["B", "4e", 0.4161, 0.0157, 0.279], ["B", "4e", 0.4854, 0.2147, 0.3722], ["O", "4e", 0.0178, 0.0047, 0.8698], ["O", "4e", 0.0616, 0.157, 0.3927], ["O", "4e", 0.0824, 0.194, 0.6693], ["O", "4e", 0.1127, 0.6931, 0.9129], ["O", "4e", 0.1206, 0.1919, 0.0627], ["O", "4e", 0.2214, 0.916, 0.7075], ["O", "4e", 0.2298, 0.0962, 0.9343], ["O", "4e", 0.2695, 0.0461, 0.4576], ["O", "4e", 0.2992, 0.1155, 0.6224], ["O", "4e", 0.3292, 0.8743, 0.2507], ["O", "4e", 0.36, 0.2093, 0.0316], ["O", "4e", 0.3835, 0.098, 0.3376], ["O", "4e", 0.3934, 0.7232, 0.6542], ["O", "4e", 0.4656, 0.2299, 0.9328], ["O", "4e", 0.4668, 0.5771, 0.2489]]}}, "values": {"volume_Å3_per_atom": 13.36, "density_g_per_cm3": 2.09, "formation_energy_eV_per_atom": -2.299, "band_gap_eV": 5.24, "least_direct_gap_eV": 5.24, "magnetic_order": "none"}, "notes_on_the_results": {"notes": ["Relaxed KB₃O₅: space group P2_1/c, 108 atoms in the primitive cell, 13.36 Å³ per atom, 2.09 g/cm³", "Neighbours: K1 has 8 O at 2.69 to 3.49 Å [1 more O at 3.61 Å]. K2 has 9 O at 2.91 to 3.45 Å [1 more O at 3.57 Å]. K3 has 10 O at 2.83 to 3.52 Å [5 more O at 4.05 to 4.15 Å]. B1, B6 and B7 have 4 O at 1.48 to 1.51 Å. B2, B3, B4, B5, B8 and B9 have 3 O at 1.36 to 1.42 Å. O1 and O5 have 2 B at 1.37 to 1.49 Å (123 to 132° apart) and 1 K at 2.81 to 2.95 Å. O2, O4, O6, O9 and O14 have 2 B at 1.36 to 1.50 Å (120 to 137° apart) and 2 K at 2.96 to 3.49 Å. O3, O7 and O11 have 2 B at 1.37 to 1.51 Å (120 to 123° apart) and 2 K at 2.73 to 3.12 Å. O8, O10 and O12 have 2 B at 1.38 to 1.49 Å (120 to 128° apart) and 2 K (1 at 2.69 to 2.99 and 1 at 3.13 to 3.40 Å). O13 has 2 B at 1.37 and 1.49 Å (122° apart) and 2 K at 2.91 and 3.52 Å. O15 has 2 B at 1.36 and 1.49 Å (122° apart) and 1 K at 3.19 Å. The shortest K–B distance is 3.18 Å and K–K 3.74 Å.", "DFT ends in this structure both from the starting structure and from a learned potential's guess.", "Formation energy: −2.299 eV per atom, from bcc K (space group Im-3m), α-rhombohedral B (space group R-3m) and O₂ molecules.", "Magnetism: no moments survive from a start with parallel spins.", "Band gap (RPBE): 5.24 eV, direct, at Γ."]}, "run_times": {"this_calculation": ["The learned potential PET-MAD, first guess at the structure, which DFT may not use (108 atoms): 45 s on 4 vCPUs (AMD EPYC).", "RPBE single point, 3 runs (108 atoms): from 27 s to 44 s (both of those: 8 k-points, spin-polarised) on 16 vCPUs (AMD EPYC), summing to 1.7 min.", "RPBE relaxation, 2 runs (108 atoms): 32 s (8 k-points, 9 steps) and 1.7 min (9 k-points, 8 steps) on 16 vCPUs.", "RPBE single point with band energies, 3 runs (108 atoms, 8 k-points): from 19 s (bands at 11 k-points) to 87 s (bands at 39 k-points) on 16 vCPUs (AMD EPYC), summing to 2.1 min.", "Together these used 99 vCPU-minutes."]}}